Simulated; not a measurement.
{"formula": "C8H17N3O4", "space_group": "P2_1", "property": "Bader charges", "method": {"name": "r²SCAN+rVV10, with Bader's analysis of the density", "program": "our DFT code", "known_error": "In our tests on over 100 crystals, our DFT code's and VASP's mean charges of an element differed by 0.01 e in the median, and by about 0.3 e at most, in perchlorates, where our DFT code's match a calculation with all the electrons."}, "notes": ["Sites are numbered by element in the order of the structure's list, and are given only where an element's atoms differ by 0.05 e or more.", "A Bader charge is not an oxidation state: in a salt it's usually smaller, and in an alloy it also counts how the atoms share the space.", "Our own script averages the atoms' charges, and gives any maximum of the density on a bond between two like atoms of a non-metal or metalloid to those atoms.", "The remaining notes are on the crystal's structure and ground state.", "In a crystal of molecules, the gap in r²SCAN+rVV10 was typically 35 to 45% narrower than by G₀W₀ in our tests."], "structure": {"cell": {"a": 6.759, "b": 4.952, "c": 15.905, "beta": 93.84}, "sites": [["C", "2a", 0.0068, 0, 0.2514], ["C", "2a", 0.1044, 0.755, 0.4217], ["C", "2a", 0.2281, 0.7712, 0.9387], ["C", "2a", 0.2462, 0.9092, 0.3688], ["C", "2a", 0.2497, 0.653, 0.8513], ["C", "2a", 0.3758, 0.7275, 0.3184], ["C", "2a", 0.3739, 0.0965, 0.4252], ["C", "2a", 0.4258, 0.7821, 0.8115], ["H", "2a", -0.0014, 0.8949, 0.447], ["H", "2a", 0.0247, 0.5974, 0.3859], ["H", "2a", 0.0384, 0.8945, 0.7812], ["H", "2a", 0.0722, 0.6775, 0.0961], ["H", "2a", 0.1897, 0.6635, 0.4751], ["H", "2a", 0.2496, 0.3888, 0.9888], ["H", "2a", 0.2712, 0.4347, 0.8557], ["H", "2a", 0.281, 0.2395, 0.4566], ["H", "2a", 0.2935, 0.5585, 0.2899], ["H", "2a", 0.2862, 0.842, 0.0971], ["H", "2a", 0.3184, 0.366, 0.1311], ["H", "2a", 0.4092, 1.0021, 0.8135], ["H", "2a", 0.4394, 0.8448, 0.2688], ["H", "2a", 0.4188, 0.7215, 0.7449], ["H", "2a", 0.458, 0.9776, 0.4729], ["H", "2a", 0.4775, 0.2085, 0.3887], ["H", "2a", 0.4978, 0.6488, 0.3598], ["O", "2a", 0.0356, 0.2606, 0.7577], ["O", "2a", 0.1347, 0.0982, 0.3121], ["O", "2a", 0.2076, 0.0165, 0.9499], ["O", "2a", 0.3947, 0.1991, 0.1465], ["N", "2a", 0.0703, 0.7005, 0.7982], ["N", "2a", 0.2193, 0.6587, 0.0859], ["N", "2a", 0.2353, 0.5894, 1.0008]], "relaxed_in": "r²SCAN+rVV10", "starting_structure": "a measured one from the Crystallography Open Database"}, "values": {"mean_charges_e": {"C": 0.63, "H": 0.17, "O": -1.23, "N": -0.99}, "charges_of_unlike_sites_e": {"C1": 2.15, "C2": -0.02, "C3": 1.54, "C4": 0.47, "C5": 0.39, "C6": -0.02, "C7": -0.01, "C8": 0.56, "H1": 0.01, "H2": 0.05, "H3": 0.51, "H4": 0.43, "H5": 0.0, "H6": 0.5, "H7": 0.08, "H8": 0.01, "H9": 0.06, "H10": 0.46, "H11": 0.62, "H12": 0.04, "H13": 0.03, "H14": 0.0, "H15": 0.01, "H16": 0.01, "H17": 0.0, "O1": -1.29, "O2": -1.15, "O3": -1.27, "O4": -1.21, "N1": -1.28, "N2": -0.76, "N3": -0.94}, "mean_basin_volumes_Å3": {"C": 7.0, "H": 5.4, "O": 16.0, "N": 13.8}}, "ground_state": {"method": "r²SCAN+rVV10", "program": "our DFT code", "energy_above_hull_meV_per_atom": 160, "magnetic_order": "none"}, "notes_on_the_results": {"notes": ["The basins leave out 5% of the cell, where the density is under 0.001 electrons per bohr³.", "The remaining notes are on the crystal's structure and ground state.", "Its volume ends 5% smaller than in the measured structure from which it began. The calculation leaves out thermal and zero-point expansion."]}, "run_times": {"this_property": ["Our DFT code, r²SCAN+rVV10 single point with Bader charges (64 atoms, 80 k-points): 39 s on 16 vCPUs (AMD EPYC)."]}}